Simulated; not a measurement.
{"formula": "Bi2SiO5", "space_group": "Cmc2_1", "property": "point defect", "of": {"defect": "Si vacancy"}, "method": {"name": "HSE06 supercell at one k-point, with the atoms held where r²SCAN left them after a search in PBEsol, and corrected for its size", "program": "VASP 6.6.1, with our DFT code for the band gap and the permittivities, and pydefect 0.10.1 for the correction", "known_error": "This sort of defect wasn't checked systematically, but donors' levels deeper than 0.1 eV were 0.3 eV from measured ones on average, and anion vacancies' 0.5 eV."}, "notes": ["Charges from +4 to −4 were calculated, in a supercell of 64 atoms whose images lie 9.7 Å apart. There, at one mean-value k-point, away from Γ, VASP relaxed 67 defect structures with PBEsol, and then, with r²SCAN, the best at each charge that the defect held. A relaxation stops, often at its first step in the second functional, once it is predicted to gain under 4 meV more in the first or 8 meV in the second, and that gain is counted. One that runs out of steps may have up to 50 meV left. The size correction (after Kumagai and Oba) uses a static permittivity of 16 to 46 by axis.", "Each charge's spin was chosen at a k-point that splits degenerate levels, and in PBEsol unless another came close there, so a higher one may be the true one. Only the nearest neighbours are listed, so longer bonds may be left out.", "The remaining notes are on the crystal's structure and ground state.", "With spin–orbit coupling a gap in r²SCAN is usually too narrow, so it needn't be nearer the real one than the gap without."], "caution": "Some of these results are doubtful; see the notes after them.", "structure": {"cell": {"a": 15.236, "b": 5.49, "c": 5.34}, "sites": [["Bi", "8b", 0.1654, 0.2186, 0], ["Si", "4a", 0, 0.3223, 0.4382], ["O", "4a", 0, 0.4777, 0.7036], ["O", "8b", 0.0909, 0.1741, 0.4179], ["O", "8b", 0.2512, 0.4864, 0.2248]], "relaxed_in": "r²SCAN", "starting_structure": "a calculated one from the Materials Project"}, "values": {"host_band_gap_eV": 4.02, "stable_charges": null, "transition_levels": [{"charges": "+4/+3", "above_valence_band_eV": 0.08, "below_conduction_band_eV": 3.94}, {"charges": "+3/+1", "above_valence_band_eV": null, "below_conduction_band_eV": null}, {"charges": "+1/0", "above_valence_band_eV": 0.71, "below_conduction_band_eV": 3.32}, {"charges": "0/-1", "above_valence_band_eV": 1.95, "below_conduction_band_eV": 2.08}, {"charges": "-1/-4", "above_valence_band_eV": null, "below_conduction_band_eV": null}]}, "ground_state": {"method": "r²SCAN", "program": "our DFT code", "energy_above_hull_meV_per_atom": 11, "magnetic_order": "none"}, "notes_on_the_results": {"notes": ["VASP then ran HSE06 on nine of the defect's structures and on the perfect cell, with the atoms held. Those are the states that were stable in r²SCAN or might become so, and the hybrid hasn't tested any other charge. The valence-band top is the perfect cell's highest level, moved by r²SCAN's step from its k-point to the true top, and the gap of 4.0 eV is HSE06's by our DFT code. These values leave out spin–orbit coupling, which narrows the ground state's gap by 0.35 eV.", "The study in r²SCAN has these doubts. The closed shell at a charge of +2 came out unstable beside a stable open one, from whose structure it wasn't started. So a lower form or spin of it may have been missed, and its energy and levels aren't settled. The closed shell at a charge of −2 came out unstable beside a stable open one, from whose structure it wasn't started. So a lower form or spin of it may have been missed, and its energy and levels aren't settled. That charge may be the lowest in mid-gap, so the energy there isn't settled. The hybrid ran only on its structures, so a level beside a charge of +2 and −2 isn't settled here either.", "A hybrid can put a charge's structures and spins in another order than r²SCAN does, and tends to favour bonds between anions. So any other one that r²SCAN had relaxed was to be repeated too, if by r²SCAN's differences of energy it would come within 0.2 eV of being stable in HSE06, or within 0.8 eV where it has more such bonds than r²SCAN's choice. That added three runs, at a charge of +2, +1 and 0, but none of them changes the stable states.", "As the Fermi level rises through the gap, the defect's charge seems to go from +4 to +3, then +1, then 0, then −1, then −4. (+4/+3) lies 0.08 eV above the valence-band top and 3.94 eV below the conduction-band bottom. (+3/+1) isn't settled, and came out 0.69 eV above the valence-band top and 3.33 eV below the conduction-band bottom. It takes more than one electron at once (negative U), and there the charge +2 lies 0.22 eV higher. (+1/0) lies 0.71 eV above the valence-band top and 3.32 eV below the conduction-band bottom. (0/−1) lies 1.95 eV above the valence-band top and 2.08 eV below the conduction-band bottom. (−1/−4) isn't settled, and came out 1.99 eV above the valence-band top and 2.03 eV below the conduction-band bottom. It takes more than one electron at once (negative U), and there the charge −2 lies 0.26 eV higher and −3 lies 0.51 eV higher.", "Counting from the valence-band top, the study from r²SCAN's energies, in the same gap, has (+4/+3) at 0.27 eV; (+3/+1) at 0.67 eV; (+1/0) at 0.88 eV; (0/−1) at 1.89 eV; (−1/−4) at 1.93 eV. Not all of that study's levels are settled.", "At a charge of −4, one O atom nearby moves 1.0 Å away from the site, and then has 1 Si at 1.60 Å, while 2 other O atoms move 0.7 to 0.8 Å. At a charge of −1, with one unpaired electron and 97% of the atoms' spin on two O, one O atom nearby moves 1.3 Å, and then has 1 O at 1.35 Å, while 3 other O atoms move 0.7 to 1.1 Å. At a charge of 0, with two unpaired electrons and 96% of the atoms' spin on two O, one O atom nearby moves 1.0 Å away from the site, and then has 1 Si at 1.62 Å, while 4 other O atoms move 0.6 to 0.8 Å, and two O have formed a bond of 1.24 Å. At a charge of +1, with one unpaired electron and 77% of the atoms' spin on three O, one O atom nearby moves 1.1 Å away from the site, and then has 1 Si at 1.66 Å, while 4 other O atoms move 0.6 to 0.8 Å, and two O have formed a bond of 1.23 Å. At a charge of +3, with one unpaired electron and 81% of the atoms' spin on two O, one O atom nearby moves 1.6 Å, into the empty site, and then has 2 O at 1.33 to 1.49 Å, while one other O atom moves 1.3 Å.", "At a charge of 0, HSE06 leaves a force of 2.6 eV/Å, net of any in the perfect cell, on an atom, so that state might gain up to some tenths of an eV by relaxing.", "At a charge of +4, +2, 0 and −2 at least one starting structure didn't settle, or rearranged the whole cell, and is left out. At a charge of −2 or above, the vacancy's holes can bond the anions around it in many ways. So further starting structures brought those anions together, or moved one towards the empty site. The most promising new structures, if any, were also relaxed in r²SCAN, and count where it finds them clearly lower. A still lower one isn't ruled out. That near the valence-band top, and at so high a charge, (+4/+3) may not lie in the gap at all, given the error of the correction for the cell's size.", "In the study in r²SCAN, the last hole at a charge of +4 is bound hardly more deeply, if at all, than one that traps itself in the perfect crystal, which gains 0.32 eV with its self-interaction avoided. So it may belong or pass to the host, and that charge may not be stable. In such a compound of Bi, HSE06's gap may be too wide as well as too narrow, and the levels' depths err with it.", "The remaining notes are on the crystal's structure and ground state.", "Without spin–orbit coupling, a wide gap in r²SCAN of an oxide of Bi is typically within about 10% of the measured edge of absorption."]}, "run_times": {"this_property": ["Our DFT code, HSE06 single point (16 atoms, 24 k-points): 20 s on 16 vCPUs (AMD EPYC).", "Our DFT code, r²SCAN single point with band energies (16 atoms, 100 k-points, bands at 4 k-points): 19 s on 4 vCPUs (AMD EPYC).", "Our DFT code, r²SCAN DFPT Γ-point phonons, permittivity and Born charges with their ground state (16 atoms, 36 k-points, further k-points of its own for the field's response): 72 s on 4 vCPUs (AMD EPYC 9R05).", "Our DFT code, r²SCAN DFPT Γ-point phonons with their ground state (16 atoms, 200 k-points): 54 s on 16 vCPUs (AMD EPYC).", "pydefect, finite-size charge corrections, 76 runs: 2 to 4 s each on 4 vCPUs, summing to 2.8 min.", "Its runs, timed or not, include those on the perfect crystal, and the semilocal search for the defect's structures."]}}